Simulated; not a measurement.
{"formula": "LiZnPO4·H2O", "space_group": "Pna2_1", "property": "Seebeck coefficient against doping and temperature", "of": {"carriers": "electrons"}, "method": {"name": "Boltzmann equation at a constant relaxation time, on r²SCAN's bands with spin–orbit coupling", "program": "The DFT code and BoltzTraP2 26.3.1", "known_error": "In our only tests with gaps over 1 eV in r²SCAN, on three oxides and TiCoSb, whose gaps reach 2.2 eV, it fell short of all 14 measured coefficients, typically by a third. Our checks add no k-points between the lines that a note describes, so a value can occasionally be off by several times what they show, above all where many bands cross near an edge, as in a supercell."}, "notes": ["Each mass is that of one parabolic band with as many electrons and the same conductivity or Seebeck coefficient.", "The values without an axis are for grains of all orientations side by side.", "While one sign of carrier conducts, the coefficient depends on how the relaxation time changes with energy, and not on its length. The second set of values has scattering in proportion to the density of states, which in doped crystals missed measurements by more, nearly always falling short, and sometimes had the wrong sign.", "The highest power factor is sought among the dopings of 10¹⁷ to 10²¹ per cm³ that give the coefficient the carriers' own sign, and leave the Fermi level within 0.5 eV of the gap.", "Doping only moves the Fermi level in the static crystal's bands, which is crude at 10²¹ per cm³. Phonon drag and polarons are left out, and whether the crystal can be so doped or so heated isn't calculated.", "The remaining notes are on the crystal's structure and ground state.", "The gap in r²SCAN is typically 20 to 30% too narrow, by our tests."], "structure": {"cell": {"a": 10.789, "b": 7.946, "c": 4.978}, "sites": [["Li", "4a", 0.1906, 0.1881, 0], ["Zn", "4a", 0.1237, 0.3786, 0.4998], ["H", "4a", -0.0168, 1.0039, 0.6118], ["H", "4a", 0.025, 0.8228, 0.5804], ["P", "4a", 0.1636, 0.5942, 0.9964], ["O", "4a", 0.0221, 0.0904, 0.9874], ["O", "4a", 0.0436, 0.6866, 0.9199], ["O", "4a", 0.1613, 0.4142, 0.8773], ["O", "4a", 0.1788, 0.5794, 0.3039], ["O", "4a", 0.2263, 0.1917, 0.3777]], "relaxed_in": "r²SCAN", "starting_structure": "a calculated one from the Materials Project"}, "values": {"net_doping_per_cm3": [1e+18, 1e+19, 1e+20, 1e+21], "seebeck_coefficient_microvolt_per_K": {"300 K": [-413, -221, -73, null], "600 K": [-503, -307, -131, null], "900 K": [-556, -359, -174, null]}, "seebeck_coefficient_with_scattering_by_density_of_states_microvolt_per_K": {"300 K": [-368, -180, -48, null], "600 K": [-456, -262, -94, null], "900 K": [-508, -311, -131, null]}, "seebeck_coefficient_by_axis_microvolt_per_K": {"a": {"300 K": [null, null, -73, null], "600 K": [-503, -307, -131, null], "900 K": [-556, -359, -174, null]}, "b": {"300 K": [-413, -221, -73, null], "600 K": [-503, -307, -130, null], "900 K": [-556, -359, -174, null]}, "c": {"300 K": [-413, -221, -73, null], "600 K": [-503, -307, -131, null], "900 K": [-557, -360, -175, null]}}, "conductivity_over_relaxation_time_1e18_per_ohm_m_s": {"300 K": [0.052, 0.52, 5.0, null], "600 K": [0.051, 0.51, 4.9, null], "900 K": [0.05, 0.49, 4.8, null]}, "conductivity_over_relaxation_time_by_axis_1e18_per_ohm_m_s": {"a": {"300 K": [null, null, 5.1, null], "600 K": [0.052, 0.51, 5.0, null], "900 K": [0.05, 0.5, 4.9, null]}, "b": {"300 K": [0.049, 0.49, 4.8, null], "600 K": [0.048, 0.48, 4.7, null], "900 K": [0.047, 0.47, 4.6, null]}, "c": {"300 K": [0.054, 0.54, 5.2, null], "600 K": [0.053, 0.53, 5.1, null], "900 K": [0.052, 0.51, 5.0, null]}}, "fermi_level_above_the_conduction_band_bottom_eV": {"300 K": [-0.06, 0.01, 0.14, null], "600 K": [-0.17, -0.05, 0.12, null], "900 K": [-0.31, -0.12, 0.1, null]}, "conductivity_mass_in_electron_masses": {"300 K": [0.54, 0.54, 0.56, null], "600 K": [0.56, 0.56, 0.57, null], "900 K": [0.57, 0.57, 0.58, null]}, "seebeck_mass_in_electron_masses": {"300 K": [0.53, 0.53, 0.54, null], "600 K": [0.54, 0.54, 0.54, null], "900 K": [0.54, 0.54, 0.55, null]}, "highest_power_factor_over_relaxation_time_1e10_W_per_m_K2_s": {"300 K": 3.0, "600 K": 8.4, "900 K": 15}, "doping_at_that_power_factor_per_cm3": {"300 K": 3e+19, "600 K": 1e+20, "900 K": 2e+20}, "seebeck_coefficient_at_that_power_factor_microvolt_per_K": {"300 K": -132, "600 K": -133, "900 K": -132}, "gap_of_these_bands_eV": 4.89}, "ground_state": {"method": "r²SCAN", "program": "dft", "energy_above_hull_meV_per_atom": 11, "magnetic_order": "none"}, "notes_on_the_results": {"notes": ["The bands have a gap of 4.89 eV, against a gap of 4.89 eV without spin–orbit coupling.", "Within 0.3 eV of their bottom, the conduction bands have minima at Γ (one valley).", "The sums count the calculated bands' states within 1.2 eV of the band edges, with BoltzTraP2's limit on the Fermi function's argument (fd._FD_XMAX) set to 60. For the second set, our script finds the mean squared velocity at each energy in bins of 0.005 meV, on up to eight randomly shifted k-meshes.", "BoltzTraP2 interpolated the bands from 226 k-points that symmetry leaves distinct, and misses further points near the edges by about 1 meV. The crystal's lattice planes lie up to 10.8 Å apart, so each k-point near a band edge was put on a line of 12 across the zone, at right angles to those planes. As a check, the sums were repeated with lines of half as many, and with a Fourier series that is smoother from one line to the next, each time with other random shifts. That changes the given tables of Seebeck coefficients and conductivities by 5% or less, with a coefficient's size taken as at least 86 μV/K and at most 500. Any that it changes by over 5%, or doesn't give, is null, as is an axis's coefficient wherever its conductivity is. So is any mass or power factor that rests on one, or itself changes by over 10%, or whose best doping isn't settled.", "A Seebeck coefficient is also null where the Fermi level would lie over 0.5 eV beyond the gap, which wasn't calculated.", "The remaining notes are on the crystal's structure and ground state.", "Another structure of this formula, a measured one (COD 7028168) in space group Pca2_1, lies 5 meV per atom below the crystal."]}, "run_times": {"this_property": ["r²SCAN+SOC single point with band energies, 3 runs (40 atoms, 45 k-points): from 65 s (bands at 26 k-points) to 1.8 min (bands at 31 k-points) on 16 vCPUs (Intel Xeon), summing to 4.5 min.", "r²SCAN+SOC single point with band energies (40 atoms, 45 k-points, bands at 139 k-points): 3.0 min on 16 vCPUs (Intel Xeon).", "BoltzTraP2, band interpolation and Boltzmann transport, 3 runs (40 atoms, 32 bands): from 34 s (226 irreducible k-points) to 40 s (158 irreducible k-points) on 4 vCPUs (AMD EPYC), summing to 1.8 min.", "BoltzTraP2, band interpolation and search for valleys (40 atoms, 32 bands, 93 irreducible k-points): 3 s on 4 vCPUs (Intel Xeon).", "Together these used 2.1 vCPU-hours."]}}